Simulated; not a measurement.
{"formula": "ZrTi3N4", "space_group": "Pm-3m", "property": "core-level shift in X-ray photoemission", "of": {"line": "Zr 3d", "reference": "zirconium, in space group 194"}, "method": {"name": "r²SCAN without spin–orbit coupling, with a core electron lifted to the Fermi level on one atom in a supercell of 64 atoms, and the valence electrons relaxed (ΔSCF). Our own script subtracts the reference crystal's result", "program": "VASP 6.6.1", "known_error": "In our tests on 43 lines of metals it missed the measured shifts by 0.3 eV on average, and Pd's and Pt's in intermetallics were about 0.6 too high."}, "notes": ["A positive shift is a higher binding energy than the reference's. The initial-state part is from the level's depth in the ground state, and the screening part is positive where the hole is screened less well than in the reference. Satellites, vibrations and surfaces are left out.", "The level's depth is from the crystal's own cell, and the screening part from two runs of the supercell with the same settings, with the hole and without. There the hole's atom is a species of its own, and the others may have softer PAW files.", "The reference was calculated at its measured structure."], "values": {"binding_energy_from_the_fermi_level_eV": 179.31, "binding_energy_shift_eV": 0.51, "initial_state_part_eV": -0.02, "screening_part_eV": 0.53, "counted_from": "the Fermi level", "reference_counted_from": "the Fermi level"}, "structure": {"cell": {"a": 4.343}, "sites": [["Zr", "1a", 0, 0, 0], ["Ti", "3c", 0, 0.5, 0.5], ["N", "1b", 0.5, 0.5, 0.5], ["N", "3d", 0.5, 0, 0]], "relaxed_in": "r²SCAN", "starting_structure": "an ordered model of a disordered alloy, made by putting other elements into a structure from the Materials Project or the Crystallography Open Database and relaxing it with the learned potential PET-OMat"}, "ground_state": {"method": "r²SCAN", "program": "our DFT code", "energy_above_hull_meV_per_atom": 74, "magnetic_order": "none"}, "run_times": {"this_property": ["VASP, r²SCAN ground state with its core levels, 2 runs: 45 s (2 atoms, 5,733 k-points) and 57 s (8 atoms, 1,024 k-points) on 16 vCPUs (AMD EPYC).", "VASP, r²SCAN ΔSCF core-level binding energy from a ground state and a core-hole run, 2 runs: 3.5 min (64 atoms, 32 k-points) and 9.2 min (36 atoms, 48 k-points) on 16 vCPUs (AMD EPYC).", "Together these used 3.8 vCPU-hours.", "Its runs, timed or not, include those on its reference."]}}